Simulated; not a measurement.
{"formula": "Ti4Co3", "space_group": "R-3", "property": "magnetocrystalline anisotropy and orbital moments", "method": {"name": "r²SCAN with spin–orbit coupling, in the projected form, by second variation, summed by tetrahedra, without the spins' canting", "program": "dft", "known_error": "On 20 ferromagnetic metals in our tests, given their measured structures and orders, it had the measured easy direction for 16 and the anisotropy constant within a factor of two for 10, but another order can reverse its sign. r²SCAN has no unique form for spins that can tilt. On 60 random magnets with small cells, in the DFT code but with smearing, older PAW data and coarser k-meshes, the spin–orbit part in its multicollinear form, which we trust less, differed from the projected form's by a median of 21%, and had the other sign for 6."}, "notes": ["The anisotropy is for 0 K, and includes the dipolar energy. We haven't tested the orbital moments against measurements.", "The remaining notes are on the crystal's structure and ground state.", "r²SCAN puts the magnetic metals Cr, Fe and Co too low in energy beside many of their compounds, so one that has been made can seem unstable, most of all where that element is among its competing phases.", "r²SCAN can give a metal moments that are too large, or that the real one lacks, and can choose the wrong order."], "caution": "Some of these results are doubtful; see the notes after them.", "structure": {"cell": {"a": 11.321, "c": 5.245}, "sites": [["Ti", "3a", 0, 0, 0], ["Ti", "3b", 0, 0, 0.5], ["Ti", "18f", 0.0491, 0.244, 0.1694], ["Co", "18f", 0.0483, 0.2381, 0.6712]], "relaxed_in": "r²SCAN", "starting_structure": "a calculated one from the Alexandria database"}, "values": {"anisotropy_constant_MJ_per_m3": 0.0076, "anisotropy_energy_meV_per_magnetic_atom": 0.0013, "easy_axis": "c", "direction_is_clear_of_the_k_point_error": true, "spin_magnetisation_T": 0.1, "orbital_moments_μB": {"spins along c": {"Ti1": -0.019, "Ti2": -0.016, "Ti3": -0.013, "Co": 0.045}, "spins along a": {"Ti1": -0.019, "Ti2": -0.011, "Ti3": -0.014, "Co": 0.045}}}, "ground_state": {"method": "r²SCAN", "program": "dft", "energy_above_hull_meV_per_atom": 61, "magnetic_order": "ferrimagnetic"}, "notes_on_the_results": {"notes": ["In the calculated order, spins are parallel out to 2.99 Å, and opposed in all of the Co–Ti1 pairs at 3.01 Å and in none of the Co–Co pairs at 3.03 Å. That leaves out the Ti atoms with smaller moments. An element's sites are numbered as they come in the structure. The real crystal's pattern can be another.", "Spin–orbit coupling is added to the collinear state by second variation. In r²SCAN the spin moments within atomic spheres are Ti1 −1.17, Ti2 −0.45, Ti3 −0.42, Co 1.39 μB. The magnetic atoms are taken to be those of Ti1 and Co.", "The easy axis is c. Spins at right angles to it, along a, cost 0.0013 meV per magnetic atom more, so K = 0.0076 MJ/m³, to within about 0.0019 from the k-points and how they are summed.", "In meV per magnetic atom, the energy along a less that along c is made of +0.0006 from spin–orbit coupling in second variation with smearing, −0.0003 from removing the smearing and +0.0010 from the dipolar fields between the atoms (without a sample's shape). Half the change in each element's spin–orbit energy is Ti −0.0006, Co +0.0013. That splits what two elements cause together equally between them, and would add up to the first part if second order were exact.", "Orbital moments are means over a site's atoms, projected on orthogonalised (Löwdin) atomic orbitals, in second variation, and positive where parallel to the atom's spin.", "The anisotropy field 2|K|/M would be 0.190 T and the hardness 0.97, but no field, magnetic hardness or energy product is given as a value where μ₀M is under 0.2 T.", "The elements' parts nearly cancel, so second variation may be far off a self-consistent result.", "The dipolar part is summed over the spin density of the run without spin–orbit coupling. It leaves out each atom's field on itself, taking an atom to be all the points that lie nearest to it. With touching spheres as the atoms, it would be +0.0008 meV per magnetic atom, in place of +0.0010.", "In its projected form, r²SCAN sees the spin density only along the direction that is being tested, so a tilt of the spins away from that direction has no exchange field. Symmetry lets the spins cant when they lie along some of these directions. The projected form leaves out the energy of that canting, which can exceed the whole anisotropy, and reverse its sign.", "The finest k-mesh has 2,000 points. The directions' energies are summed on it by tetrahedra, which have no smearing but converge more slowly with the k-mesh. The density, the spin and orbital moments and the elements' shares have a Gaussian smearing of 0.1 eV. The PAW data and the cutoff, of 561 eV, are the defaults of the DFT code."]}, "run_times": {"this_property": ["r²SCAN single point (14 atoms, 250 k-points, spin-polarised): 28 s on 8 vCPUs (Intel Xeon).", "NumPy and SciPy, dipolar sum over the spin density: 5 s on 8 vCPUs (Intel Xeon).", "r²SCAN single point with force-theorem magnetic anisotropy, continued from the converged state (14 atoms, 250 k-points, 2,000-point k-mesh for the non-self-consistent bands, spin-polarised): 5.8 min on 8 vCPUs (Intel Xeon).", "Together these used 51 vCPU-minutes."]}}